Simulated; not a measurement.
{"formula": "Cs3Tl3CdBr8", "space_group": "R-3m", "property": "effective masses", "method": {"name": "r²SCAN+rVV10 without spin–orbit coupling or phonons, as the bare bands' conductivity masses, averaged over each edge's carriers at 300 K", "program": "The DFT code and BoltzTraP2 26.3.1", "known_error": "Without spin–orbit coupling, masses in compounds of Tl, Pb, Bi, Po or At can be far off, and in our tests on two lead chalcogenides were about four times the measured ones or more."}, "notes": ["A carrier's mass is the harmonic mean over directions.", "The distance to the next band is the least at one k-point, among the states within 0.1 eV of the edge.", "Spin–orbit coupling on its heavy atoms can change the masses markedly.", "Spin–orbit coupling splits a degenerate valence top, and can make the holes' density-of-states mass lighter.", "Coordinates of k are in the reciprocal axes of the conventional cell.", "The remaining notes are on the crystal's structure and ground state.", "Without spin–orbit coupling, the gap in r²SCAN+rVV10 of a halide of Tl or Pb is typically about 10% too narrow.", "With spin–orbit coupling a gap in r²SCAN+rVV10 is usually too narrow, so it needn't be nearer the real one than the gap without."], "caution": "Some of these results are doubtful; see the notes after them.", "structure": {"cell": {"a": 9.9, "c": 22.28}, "sites": [["Cs", "9d", 0.5, 0, 0.5], ["Tl", "9e", 0.5, 0, 0], ["Cd", "3b", 0, 0, 0.5], ["Br", "6c", 0, 0, 0.2587], ["Br", "18h", 0.1334, 0.8666, 0.5739]], "relaxed_in": "r²SCAN+rVV10", "starting_structure": "a calculated one from the Alexandria database"}, "values": {"electron_mass_mₑ": 0.81, "electron_masses_by_direction_mₑ": {"in the ab plane": 0.8, "along c": 0.85}, "electron_density_of_states_mass_mₑ": 0.79, "effective_density_of_conduction_states_at_300_K_per_cm3": 1.7e+19, "conduction_bottom_at": "Γ", "distance_to_the_next_conduction_band_eV": 0.44, "hole_mass_mₑ": 1.7, "hole_masses_by_direction_mₑ": {"in the ab plane": 2.2, "along c": 1.2}, "hole_density_of_states_mass_mₑ": 2.4, "effective_density_of_valence_states_at_300_K_per_cm3": 9.4e+19, "valence_top_at": "zone-boundary point k = (0, 0, 1.5)", "distance_to_the_next_valence_band_eV": 0.0}, "ground_state": {"method": "r²SCAN+rVV10", "program": "dft", "energy_above_hull_meV_per_atom": 68, "magnetic_order": "none"}, "notes_on_the_results": {"notes": ["Two bands meet at the valence top, to within 5 meV.", "With spin–orbit coupling the conduction bottom is at the zone-boundary point k = (0, 0, 1.5), so the electrons' masses may differ from these."]}, "run_times": {"this_property": ["r²SCAN+rVV10 single point with band energies, 5 runs (15 atoms, 16 k-points): from 15 s (bands at 16 k-points) to 59 s (bands at 320 k-points) on 16 vCPUs (Intel Xeon), summing to 2.9 min.", "BoltzTraP2, band interpolation and Boltzmann transport (15 atoms, 5 bands, 197 irreducible k-points): 3 s on 4 vCPUs (Intel Xeon).", "Together these used 47 vCPU-minutes."]}}